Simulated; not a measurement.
{"formula": "La2Pd6Sn", "space_group": "P-3m1", "property": "Bader charges", "method": {"name": "r²SCAN, with Bader's analysis of the density", "program": "our DFT code", "known_error": "In our tests on over 100 crystals, our DFT code's and VASP's mean charges of an element differed by 0.01 e in the median, and by about 0.3 e at most, in perchlorates, where our DFT code's match a calculation with all the electrons."}, "notes": ["A Bader charge is not an oxidation state: in a salt it's usually smaller, and in an alloy it also counts how the atoms share the space.", "Our own script averages the atoms' charges, and gives any maximum of the density on a bond between two like atoms of a non-metal or metalloid to those atoms.", "Electrons between the atoms, as in an electride, count as an atom's unless the density has a maximum there.", "The values leave out spin–orbit coupling."], "values": {"mean_charges_e": {"La": 1.59, "Pd": -0.59, "Sn": 0.38}, "mean_basin_volumes_Å3": {"La": 20.8, "Pd": 19.9, "Sn": 19.3}}, "structure": {"cell": {"a": 5.808, "c": 6.166}, "sites": [["La", "2d", "1/3", "2/3", 0.1948], ["Pd", "6i", 0.1742, 0.8258, 0.6784], ["Sn", "1a", 0, 0, 0]], "relaxed_in": "r²SCAN", "starting_structure": "a calculated one from the Alexandria database"}, "ground_state": {"method": "r²SCAN", "program": "our DFT code", "energy_above_hull_meV_per_atom": 53, "magnetic_order": "none"}, "run_times": {"this_property": ["Our DFT code, r²SCAN single point with Bader charges (9 atoms, 600 k-points): 21 s on 4 vCPUs (AMD EPYC)."]}}